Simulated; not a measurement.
{"formula": "La3PtAl3Ge2", "space_group": "P-62m", "property": "relaxed structure and formation energy", "method": {"name": "r²SCAN", "program": "dft", "known_error": "On alloys and other crystals with few anions or none in our tests, it missed measured formation enthalpies by 0.05 eV per atom and volumes by 1.5% on average. Its competing phases and elements may have used any of our builds. Put on one zero, their energies agreed within 0.13 meV per atom in nine of ten, but about one magnetic run in fifty ended in another state."}, "notes": ["A learned potential took the relaxation's first steps, and DFT finished it. No distortion of lower symmetry was looked for, except any that an order of spins or orbitals brings, so the crystal may be unstable against one.", "The values with spin–orbit coupling rest on a further run, with no atom moved. All the others leave it out.", "The hull is built from a list of measured and predicted phases of these elements, in the same method. Most of those were relaxed by a learned potential and then loosely by DFT, which in a few left the potential's cell as it was.", "In our tests the cohesive energies of 22 transition metals missed by 0.4 eV per atom on average, and a compound carries its elements' errors in proportion.", "The states at the Fermi level are averaged over about 0.1 eV.", "The formation energy is relative to double hcp La, fcc Pt, fcc Al and diamond Ge.", "Our list of phases has no other structure of this formula, so none was compared."], "structure": {"cell": {"a": 7.339, "c": 4.389}, "sites": [["La", "3f", 0.4136, 0, 0], ["Pt", "1a", 0, 0, 0], ["Al", "3g", 0.7812, 0, 0.5], ["Ge", "2d", "1/3", "2/3", 0.5]], "relaxed_in": "r²SCAN", "before_relaxation": {"source": "a calculated one from the Alexandria database", "space_group": "P-62m", "cell": {"a": 7.339, "c": 4.398}, "sites": [["La", "3f", 0.4134, 0, 0], ["Pt", "1a", 0, 0, 0], ["Al", "3g", 0.7783, 0, 0.5], ["Ge", "2d", "1/3", "2/3", 0.5]]}}, "values": {"formation_energy_eV_per_atom": -0.891, "energy_above_hull_meV_per_atom": 61, "cohesive_energy_eV_per_atom": 4.89, "band_gap_eV": 0.0, "states_at_fermi_level_per_eV_per_atom": 0.53, "unenhanced_sommerfeld_coefficient_mJ_per_K2_per_mol_of_atoms": 1.26, "density_g_per_cm3": 6.8, "volume_Å3_per_atom": 22.75, "magnetic_order": "none", "formation_energy_with_spin_orbit_eV_per_atom": -0.89, "band_gap_with_spin_orbit_eV": 0.0, "states_at_fermi_level_with_spin_orbit_per_eV_per_atom": 0.54, "dimensions_of_bonding": 3, "is_polar": false, "nearest_neighbours_Å": {"Pt–Al": 2.72, "Al–Ge": 2.96, "La–Pt": 3.04}, "neighbours": {"La": "1 Pt at 3.04 Å, 4 Ge at 3.12 Å, 6 Al (4 at 3.43 and 2 at 3.48 Å) and 4 La at 3.83 Å", "Pt": "6 Al at 2.72 Å and 3 La at 3.04 Å", "Al": "2 Pt at 2.72 Å, 2 Al at 2.78 Å, 2 Ge at 2.96 Å and 6 La (4 at 3.43 and 2 at 3.48 Å)", "Ge": "3 Al at 2.96 Å and 6 La at 3.12 Å"}, "lowest_mixture_of_other_formulas": [{"formula": "La4Pt9Al24", "space_group": "P-1", "share_of_atoms": 0.457, "formation_energy_eV_per_atom": -0.968, "structure_is_by_analogy": true}, {"formula": "La4Ge3", "space_group": "I-43d", "share_of_atoms": 0.432, "formation_energy_eV_per_atom": -0.974, "structure_is_by_analogy": true}, {"formula": "LaAlGe", "space_group": "I4_1md", "share_of_atoms": 0.111, "formation_energy_eV_per_atom": -0.803, "structure_is_from": "the Materials Project"}], "energy_above_that_mixture_meV_per_atom": 61}, "notes_on_the_results": {"notes": ["No lower state came from starting with parallel spins."]}, "run_times": {"relaxation_and_ground_state": ["The learned potential PET-MAD, first guess at the structure, which DFT may not use (9 atoms): 12 s on 4 vCPUs (AMD EPYC).", "r²SCAN single point, 5 runs (9 atoms): from 10 s (200 k-points, light settings) to 21 s (200 k-points, spin-polarised, light settings) on 4 vCPUs (AMD EPYC), summing to 85 s.", "r²SCAN relaxation (9 atoms, 225 k-points, 5 steps): 20 s on 4 vCPUs (AMD EPYC).", "r²SCAN single point with band energies (9 atoms, 243 k-points, bands at 116 k-points): 17 s on 16 vCPUs (AMD EPYC).", "r²SCAN single point with density of states (9 atoms, 112 k-points, 896-point k-mesh for the density of states): 18 s on 4 vCPUs (AMD EPYC).", "r²SCAN+SOC single point with density of states (9 atoms, 112 k-points, 896-point k-mesh for the density of states): 24 s on 16 vCPUs (AMD EPYC).", "Together these used 20 vCPU-minutes."]}}